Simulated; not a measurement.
{"step": "RhCp(CO)2* → RhCp(CO)* + CO*", "covered_by": "CO*, 12 in the cell, or 7.6 a nm²", "abbreviations": {"Cp": "cyclopentadienyl, C5H5"}, "face": "Rh(111)", "about": "Part of a network of reactions for the thermal atomic layer deposition of Rh on itself. The slab was cut from the crystal at rev-vdW-DF2's lattice (a = 3.811 Å), and is 6.6 Å thick, with its lowest 50% of atoms held. In rev-vdW-DF2's tests of this slab with Cl, CO and an adatom, a finer k-mesh than the energies' moved an energy of adsorption by up to 0.01 eV (0.6%), a wider cell (where the site was the same) by 0.04 eV (2.1%), and more held layers by 0.06 eV (3.0%), where the percentages are of those energies' mean size. The clean slab has no moment in rev-vdW-DF2, but r²SCAN+rVV10 has a magnetic state that is 3 meV an atom lower, which isn't used.", "method": "Plane-wave PAW DFT in our DFT code. rev-vdW-DF2 made the structures and vibrations, from starts that learned potentials proposed, and r²SCAN+rVV10, optB88-vdW and RPBE are single points on those structures. optB88-vdW is close kin to rev-vdW-DF2, so their agreement shows little. RPBE has no dispersion, so it binds large fragments too weakly, to the slab and to each other. A star marks what is adsorbed. Energies are electronic, with no zero-point energy unless they say so. PET-MAD ran with D3 dispersion. The slab is Rh100, with its lowest 50 atoms held, in a cell of 1.57 nm² by 25 Å, with a dipole correction. Its k-mesh is 2×2 shifted for structures and 3×3 for energies, which are extrapolated from a Gaussian smearing of 0.2 eV. Each energy had a search for lower electronic states. rev-vdW-DF2's also tested for a magnet, and the other methods have spin only where it found one. In a bond or a structure the slab's atoms are marked (s) and the layer's (l), and z is from the slab's highest atom under the layer alone. Atoms count as bonded within 1.22 times the sum of their covalent radii plus 0.1 Å, and hollows of different stacking aren't told apart. Wavenumbers are with the slab held still, so by the reduced mass the stretch of a bond to one of its atoms is too low, by up to about half where that atom is much the lighter. The layer is held still too, so the stretch of a heavy atom's bond to one of its light atoms can be several times too low. The layer's copies are spectators, and whatever the equation names is added to them. Every structure has that same count, which stay whole on the slab but are arranged anew, and its energy is taken against the layer alone, as its own search arranged it, which needn't be the lowest way. What is added can squeeze the spectators into the rest of a small cell, which can cost more than on a wide face at this coverage. Only a metal atom that is added, bare or in a complex, may bond to spectators, and not if one of its ligands is their like. Any other bond to one counts as another species, and so as another step. Whether such a layer would form, or last at a process's temperature, isn't tested here. Each reactant and product is at its lowest found, in a cell of its own with the whole layer. But RhCp(CO)2* was sought by landing the free molecule, so a lower form may lie behind a barrier. A path may pass through such a form, and the values still count from the given one.", "the_layer_alone_in_rev-vdW-DF2": {"copies_by_their_bonds": {"C to 3 Rh": 9, "C to 1 Rh": 3}}, "search": "The learned potential PET-MAD began 18 scans and 40 guesses with the bonds half made, tried tops in 64 further arrangements of the spectators, and refined the lowest. DFT tried 3 of its lowest paths, and a lower one may exist. Moves between sites, of the spectators too, are taken to be faster than the step.", "known_errors": ["Against 15 barriers of small molecules on Ru, Rh, Ir and NiAl, derived from measurements (three are those of functionals that match molecular beams, one of them RPBE), the mean absolute error was 0.41 eV (46% of the mean size) in rev-vdW-DF2, 0.50 (55%) in r²SCAN+rVV10, 0.35 (39%) in optB88-vdW and 0.16 (18%) in RPBE. On average rev-vdW-DF2 put the 7 from the gas 0.56 eV (77%) too low, the 5 splittings on the surface 0.29 eV (31%) too low and the 3 recombinations 0.28 eV (22%) too high. In rev-vdW-DF2, 29 differences between them of over 0.2 eV (0.87 on average) were 58% off, and 86% had the right sign. So rev-vdW-DF2 missed our pass mark (0.2 eV and 25%, with differences under 50% off and 85% right in sign). RPBE met it. Trends between faces are barely tested. No measured case had a halogen, a precursor or a large ligand, or was on Mo or a silicide.", "In all 26 whole reactions that were checked against tabulated enthalpies (of metal halides, carbonyls and RuO₄), all four methods put the way from the gaseous precursor to the film too far uphill, by a mean 1.6 to 1.9 eV a molecule (47% to 57% of the mean size). Their spread doesn't show this error, and how it's shared among the steps is unknown.", "That check is of clean faces. Among spectators only two values were checked, water's binding among O on Ru and CO's barrier to burning among O on Rh (with 0.44 of a layer, against the measured 0.5), and the mean absolute error was 0.18 eV (20% of the mean size) in rev-vdW-DF2, 0.33 (37%) in r²SCAN+rVV10, 0.18 (21%) in optB88-vdW and 0.27 (30%) in RPBE. These are too few for a pass.", "A lower arrangement may exist. A fragment that is no step's reactant has seldom had such a start.", "Of 161 random states and tops on covered faces, a search twice as long from another seed found one lower by over 0.1 eV for 29 (18%), by 1.12 eV at most, and only a higher one for 25. It found one for 1 of the 2 that had none.", "In 14 random cases with no spin in the narrower cells, VASP's r²SCAN+rVV10 gave the saddles' heights over their two ends within 0.008 eV of this program's on average (1.0% of their mean size), and 0.04 eV at worst."], "outcome": "The top is a saddle that was converged on DFT's forces, with a negative curvature along its mode. DFT relaxations from its two sides gave the structures before and after it. Those could stop at 0.05 eV/Å, so either may be a shelf and no true minimum.", "top_above_the_reactants_eV": {"covered": {"rev-vdW-DF2": 0.04, "r²SCAN+rVV10": 0.01, "optB88-vdW": 0.04, "RPBE": 0.03, "range": "0.03 eV, of values near zero (0.03 eV without RPBE)"}, "clean": {"rev-vdW-DF2": 0.05, "r²SCAN+rVV10": 0.04, "optB88-vdW": 0.05, "RPBE": 0.03}}, "top_above_the_free_molecule_eV": {"covered": {"rev-vdW-DF2": -2.77, "r²SCAN+rVV10": -3.4, "optB88-vdW": -2.87, "RPBE": -0.03, "range": "3.37 eV, 149% of their mean size (0.63 eV without RPBE)", "signs": "too near zero to tell"}, "clean": {"rev-vdW-DF2": -3.12, "r²SCAN+rVV10": -3.6, "optB88-vdW": -3.13, "RPBE": -1.39}}, "rise_of_the_top_from_the_clean_face_eV": {"rev-vdW-DF2": 0.36, "r²SCAN+rVV10": 0.2, "optB88-vdW": 0.26, "RPBE": 1.35, "range": "1.15 eV, 212% of their mean size (0.16 eV without RPBE)", "signs": "agree"}, "entrance": "PET-MAD pressed the molecule through the layer onto the slab and lifted it off in several ways, and DFT relaxed only the highest point of the lowest one or two, with the height of its centre held and springs that keep its bonds from stretching far, which can raise it. A point whose layer then moved by over 0.8 Å is passed over, so the easiest way in may be lower. It lay 4.7 Å from the slab, and at -0.64 eV against the free molecule in rev-vdW-DF2. So no clear barrier over the gas was seen, but the potential may hide one further in.", "rates": {"about": "By transition-state theory, at kT/h over the highest in free energy of the top and the two sides, with no tunnelling, diffusion or count of equivalent paths. Where two fragments meet, a constant is per site, and is to be multiplied by both coverages. The adsorbate's atoms vibrate harmonically on a rigid slab, with imaginary modes and those under 50 cm⁻¹ raised to that, which understates the entropy of what is loosely bound. They leave out the layer's own vibrations and the entropy of its arrangements. The products apart have no energy here, so no rise to them is counted.", "°C": [200, 300, 400], "forward": {"rev-vdW-DF2_zero_point_change_to_the_top_eV": 0.0, "rev-vdW-DF2_prefactor_over_the_top_at_300_°C_per_s": "4.0e+12", "log10_rate_constant_per_s": {"rev-vdW-DF2": [12.2, 12.3, 12.4], "r²SCAN+rVV10": [12.5, 12.5, 12.6], "optB88-vdW": [12.2, 12.3, 12.4], "RPBE": [12.3, 12.4, 12.4], "range": [0.3, 0.2, 0.2], "range_without_RPBE": [0.3, 0.2, 0.2]}}, "from_the_gas": {"about": "Of an ideal gas that is trapped at every collision, and then either leaves or takes this step, on 15 sites a nm². It assumes a free way to where the path begins, which may be a ready hole in the layer, so the real chance may be orders of magnitude lower.", "collisions_per_site_and_s_at_10_Pa": [5400.0, 4900.0, 4500.0], "log10_chance_per_collision_if_the_way_in_is_free": {"rev-vdW-DF2": [0.0, 0.0, 0.0], "r²SCAN+rVV10": [0.0, 0.0, 0.0], "optB88-vdW": [0.0, 0.0, 0.0], "RPBE": [-6.8, -6.7, -6.6], "range": [6.8, 6.7, 6.6], "range_without_RPBE": [0.0, 0.0, 0.0]}}}, "in_rev-vdW-DF2": {"apart": {"RhCp(CO)2*": "Rh to 3 Rh; C to 1 Rh (×2)"}, "along_the_path": {"before": {"eV_against_the_top_on_the_structures_mesh": -0.04, "parting_Rh1–C12_Å": 2.12, "bonded": "Rh to 3 Rh; C to 1 Rh (×2)"}, "top": {"eV_against_the_top_on_the_structures_mesh": 0.0, "parting_Rh1–C12_Å": 2.53, "bonded": "Rh to 3 Rh; C to 1 Rh (×2)"}, "after": {"eV_against_the_top_on_the_structures_mesh": -0.26, "parting_Rh1–C12_Å": 3.52, "bonded": "Rh to 3 Rh; C to 2 Rh; C to 1 Rh"}}, "at_the_top": {"bonds_to_the_slab_Å": {"Rh1–Rh(s)": [2.54, 2.71, 2.82], "C12–Rh(s)": [1.86], "C14–Rh(s)": [1.95]}, "own_bonds_Å": {"Rh1–C2": 2.23, "Rh1–C4": 2.25, "C2–C4": 1.43, "Rh1–C6": 2.22, "C4–C6": 1.43, "Rh1–C8": 2.23, "C6–C8": 1.44, "Rh1–C10": 2.25, "C2–C10": 1.44, "C8–C10": 1.42, "Rh1–C12": 2.53, "C12–O13": 1.16, "Rh1–C14": 2.07, "C14–O15": 1.17}, "bader_charge_e": 0.34, "bader_charges_e": {"Rh1": 0.41, "C2": -0.07, "C4": -0.06, "C6": -0.06, "C8": -0.05, "C10": -0.06, "C12": 0.92, "O13": -1.08, "C14": 0.85, "O15": -1.07}, "work_function_eV": {"the_layer_alone": 6.87, "with_it": 5.91}, "wavenumbers_cm-1": "84i 66 74 81 89 94 117 148 158 237 273 299 322 329 365 403 427 443 467 538 540 799 802 808 835 871 925 937 989 1000 1040 1049 1107 1246 1324 1336 1395 1414 1840 1930 3142 3148 3155 3165 3188", "to_the_nearest_spectators_Å": ["H3–O(l) 2.25", "H7–O(l) 2.51", "H9–O(l) 2.56"], "structure_Å": "Rh1 0.00 0.00 2.10; C2 0.00 1.48 3.77; H3 0.66 2.34 3.76; C4 -1.32 1.45 3.21; H5 -1.85 2.28 2.76; C6 -1.82 0.11 3.37; H7 -2.79 -0.25 3.06; C8 -0.82 -0.65 4.07; H9 -0.91 -1.71 4.32; C10 0.29 0.19 4.32; H11 1.22 -0.10 4.81; C12 2.43 0.67 1.89; O13 2.99 0.76 2.90; C14 0.77 -1.92 1.96; O15 1.10 -2.68 2.79; Rh(s) -0.85 0.71 -0.19; Rh(s) 0.54 -1.67 0.04; Rh(s) 1.88 0.68 0.11; O(l) 1.93 3.70 2.49; O(l) -4.87 -1.65 2.97; O(l) -2.17 -3.02 2.52"}}, "doubts": ["Some of these results are doubtful; see the notes after them."], "notes_on_the_results": {"doubts": ["On PET-MAD 7 of 64 starts of RhCp(CO)2* on the clean face broke up, so it may split as it lands. Its state is only the lowest that stayed whole."]}, "run_times": ["a search for a fragment's layers with the learned potential PET-MAD (162 atoms): 3,281 s on 16 vCPUs (AMD EPYC).", "anneals by molecular dynamics, and relaxations with a learned potential, and not DFT (124 atoms): 139 s on one shared H100.", "relaxations with a learned potential, and not DFT (124 atoms): 2 s on one shared H100.", "rev-vdW-DF2 relaxation of a slab in our DFT code, 4 runs (124 atoms): 182 to 451 s each on 16 vCPUs (AMD EPYC, Intel Xeon).", "rev-vdW-DF2 single point on a slab in our DFT code, with a search for lower electronic states, 3 runs (124 to 139 atoms): 210 to 3,309 s each on 16 vCPUs (Intel Xeon).", "a search for a fragment's poses with the learned potential PET-MAD (115 atoms): 945 s on 16 vCPUs (AMD EPYC).", "a search for a step's saddles with the learned potential PET-MAD, 2 runs (115 to 139 atoms): 987 to 1,396 s each on 16 vCPUs (AMD EPYC, Intel Xeon).", "a search for a fragment's poses among spectators with the learned potential PET-MAD (139 atoms): 2,139 s on 16 vCPUs (AMD EPYC).", "rev-vdW-DF2 search for a saddle and its ends in our DFT code, with the learned potential PET-MAD choosing the steps (139 atoms): 8,638 s on 16 vCPUs (Intel Xeon).", "r²SCAN+rVV10 single point on a slab in our DFT code, with a search for lower electronic states, 2 runs (124 to 139 atoms): 556 to 574 s each on 16 vCPUs (AMD EPYC, Intel Xeon).", "optB88-vdW single point on a slab in our DFT code, with a search for lower electronic states, 2 runs (124 to 139 atoms): 216 to 226 s each on 16 vCPUs (AMD EPYC).", "RPBE single point on a slab in our DFT code, with a search for lower electronic states, 2 runs (124 to 139 atoms): 93 to 117 s each on 16 vCPUs (AMD EPYC).", "rev-vdW-DF2 force constants of an adsorbate by finite differences in our DFT code, 3 runs (139 atoms): 1,133 to 1,330 s each on 16 vCPUs (AMD EPYC)."]}